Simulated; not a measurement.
{"material": "amorphous SiO₂/largely crystalline HfO₂ with an oxide layer of 75% Ca and 25% W", "family": "dipole layers between amorphous silica and largely crystalline hafnia", "design": {"dopant": "W", "codopant": "Ca", "share": 75}, "added_cations_1e14_per_cm2": {"Ca": 5.44, "W": 1.81}, "method": "Learned potentials made this structure. NEP89 quenched the two films, and PET-MAD relaxed them, and then, with every mass set to 25 u, melted the middle of the stack at 5000 K, held it at 3200 K for 4.5 ps, cooled it to 1400 K in 9 ps and then to 100 K, and relaxed it. r²SCAN at 500 eV (PAW, Γ point, dipole correction) then relaxed it for up to 12 steps, towards 0.12 eV/Å. Atoms tagged 0 stayed where the potentials put them, and those tagged 2 moved as one body. The undoped stacks' and crystalline oxides' values were calculated beforehand in the DFT code, with the same PAW files. A threshold shift is the vacuum step of a blank, which is the same stack with a layer of HfO₂, less this stack's.", "check_against_measurements": "This method missed its check: for six elements, differences between mean shifts were 0.32 V off, where 0.25 was allowed and predicting no change gives 0.44. That supports a large change's direction, and not its size. The other quantities are unchecked. No measured shift was compared for Ca. No measured shift was compared for W.", "limits": "There is no silicon channel, gate metal or fixed charge, and the layer was put at the interface by hand. The potentials have no explicit long-range electrostatics. PET-MAD's energies favour large dipoles more than r²SCAN's do, so it probably exaggerates differences between layers. The slab's free faces can set its gap. The melt's height is fixed by an assumed volume for each oxide, which the added thickness mostly repeats.", "note": "This is one small glass. Its step scatters from glass to glass by 0.6 to 1.2 V, depending on the layer, so only the mean of many is a prediction. A state's shares are as the DFT code divides it among the atoms, and another division would give other shares.", "zero_of_the_shifts": "The blank only adds HfO₂ to HfO₂, which should shift nothing, yet its vacuum step lies 0.26 ± 0.05 V from that of the stack with no layer, for an unknown cause. So the zero of these shifts is unsure by about that much, and those from the blank were mostly more negative than the measured ones.", "threshold_shift_of_all_cells_V": {"mean": -0.67, "standard_error": 0.084, "cells": 128, "mean_from_the_stack_with_no_layer": -0.406}, "r2SCAN": {"vacuum_step_hafnia_less_silica_eV": -0.621, "slab_gap_eV": 3.535, "highest_filled_state_shares": {"O": 0.94, "Si": 0.01, "Hf": 0.03, "Ca": 0.02, "W": 0.0}, "lowest_empty_state_shares": {"O": 0.38, "Si": 0.01, "Hf": 0.03, "Ca": 0.02, "W": 0.56}, "threshold_shift_V": -0.972, "largest_force_left_eV_per_angstrom": 0.11, "dopants": {"Ca": {"effective_coordination_number": 4.82, "oxygen_bond_angstrom": 2.336, "share_of_its_oxygens_on_Si": 0.39, "share_of_its_oxygens_on_Hf": 0.43}, "W": {"effective_coordination_number": 4.3, "oxygen_bond_angstrom": 1.83, "share_of_its_oxygens_on_Si": 0.11, "share_of_its_oxygens_on_Hf": 0.44}}, "Si_O_Si_bridges": 45, "oxygens_on_one_Si": 6, "O_O_bonds": 0}, "structure_from_the_learned_potentials": {"cell_angstrom": [10.5, 10.5, 29.0], "elements": "O O O Si O Si O Si O O O Si Si O Si O Si O O Si O O O Si Si O O O Si Si O Si O Si O Si O Si O Si O O Si O Si O O O O Si O O O O O O O O O O Si O Si O Si O O O O O Si O O O O O Hf O Hf Hf Hf Hf O O O O Hf O O Hf O O Hf O O Hf O O Hf O O O Hf O O O O Hf O Hf Hf O O O Hf O Hf O Hf O Hf O O Hf O O O O O O O O O O Hf Hf O Hf O Hf O O Hf O Ca W Ca Ca Ca O O W O O O O Ca Ca O O O O O O", "tags": "00010110010111000001011011011100011010101001101101001010110000110101000111112111221121212222221222112111212122122211121211122221211211212212211211111111111111111111", "positions_angstrom": [[5.747, 2.725, 7.546], [1.735, 3.892, 5.578], [0.318, 4.396, 7.724], [6.11, 3.289, 9.008], [6.294, 5.914, 7.406], [5.229, 3.394, 11.182], [1.964, 3.784, 9.73], [0.259, 4.372, 6.097], [9.318, 0.576, 5.316], [0.197, 7.154, 14.116], [5.131, 6.697, 5.311], [9.694, 9.75, 10.576], [0.787, 4.807, 9.215], [10.064, 4.532, 10.27], [8.843, 1.992, 5.976], [10.344, 5.91, 5.694], [7.461, 5.685, 8.508], [9.013, 8.357, 5.956], [1.593, 8.544, 7.68], [6.888, 8.173, 10.348], [6.5, 4.325, 5.356], [5.714, 8.932, 9.539], [10.019, 10.307, 12.086], [5.953, 2.95, 5.957], [1.528, 7.989, 9.212], [6.247, 8.101, 11.863], [3.918, 0.04, 8.543], [9.386, 5.207, 12.673], [9.32, 6.429, 13.748], [4.24, 8.955, 8.876], [9.634, 3.344, 5.486], [9.035, 6.769, 6.158], [1.346, 0.962, 8.348], [2.166, 3.097, 11.207], [8.556, 5.826, 15.025], [6.416, 5.857, 5.777], [0.379, 8.762, 10.067], [2.049, 9.017, 6.198], [6.084, 2.252, 10.288], [10.226, 0.905, 8.379], [7.156, 6.66, 9.797], [4.352, 7.884, 7.649], [3.193, 3.701, 6.306], [1.263, 6.38, 9.259], [6.936, 8.209, 13.37], [0.735, 9.336, 5.34], [3.022, 8.356, 9.82], [5.962, 4.149, 12.357], [9.304, 1.963, 7.545], [10.198, 4.114, 11.851], [8.743, 6.346, 7.731], [9.842, 10.011, 7.652], [1.311, 4.108, 12.191], [4.4, 3.028, 5.393], [8.263, 9.019, 10.419], [3.531, 5.275, 6.787], [5.069, 4.326, 9.771], [8.904, 0.629, 15.565], [7.236, 1.981, 5.641], [2.794, 10.474, 6.305], [9.833, 9.723, 6.052], [7.792, 6.409, 5.203], [0.232, 1.302, 12.463], [9.7, 2.598, 12.252], [3.943, 6.858, 6.413], [9.665, 0.712, 9.858], [7.516, 4.09, 8.826], [8.464, 7.688, 13.09], [2.828, 7.73, 5.6], [3.059, 2.506, 7.428], [2.815, 0.906, 7.658], [5.694, 5.467, 19.81], [2.185, 0.199, 19.966], [7.472, 0.096, 17.766], [6.051, 7.204, 14.224], [9.077, 8.522, 16.32], [0.471, 5.596, 23.367], [5.722, 2.751, 20.132], [9.177, 3.967, 18.277], [0.421, 1.273, 19.665], [2.222, 8.26, 22.262], [7.47, 5.597, 23.367], [9.2, 2.712, 20.061], [3.831, 5.248, 18.041], [7.472, 6.849, 21.783], [9.164, 0.194, 19.674], [9.22, 8.26, 22.265], [5.782, 0.235, 19.791], [7.469, 4.125, 21.979], [5.718, 3.009, 22.269], [0.47, 9.375, 21.979], [9.219, 4.449, 23.794], [7.472, 0.344, 23.373], [7.468, 1.598, 21.791], [5.99, 9.204, 16.341], [0.471, 0.343, 23.373], [5.725, 9.697, 23.794], [2.221, 4.446, 23.797], [2.19, 3.956, 18.534], [2.229, 2.708, 20.154], [7.473, 9.378, 21.976], [7.489, 5.32, 17.973], [7.486, 6.581, 19.686], [9.2, 5.452, 19.856], [5.716, 1.641, 23.746], [9.296, 3.549, 16.349], [2.219, 6.889, 23.735], [0.44, 6.543, 19.692], [5.72, 6.892, 23.737], [3.969, 5.596, 23.365], [5.687, 4.04, 18.379], [3.967, 4.123, 21.977], [9.218, 9.695, 23.797], [9.222, 1.639, 23.746], [2.252, 9.28, 18.548], [9.297, 7.983, 20.039], [5.607, 9.25, 18.401], [2.218, 1.636, 23.748], [9.317, 9.132, 18.219], [5.718, 4.451, 23.791], [3.989, 1.37, 19.664], [2.803, 6.569, 15.944], [3.886, 10.475, 18.11], [2.218, 3.006, 22.272], [0.47, 6.848, 21.782], [3.971, 6.849, 21.782], [2.223, 9.694, 23.792], [0.478, 5.18, 18.077], [9.223, 6.89, 23.739], [5.64, 7.988, 20.134], [2.226, 7.998, 20.142], [0.47, 1.596, 21.79], [2.204, 5.45, 19.955], [0.601, 7.878, 18.121], [9.218, 3.008, 22.271], [3.942, 6.617, 19.666], [3.968, 1.597, 21.79], [5.723, 8.26, 22.263], [7.347, 2.792, 18.153], [3.973, 0.344, 23.372], [3.975, 9.376, 21.979], [0.542, 2.631, 18.201], [7.477, 1.407, 19.617], [0.47, 4.123, 21.98], [0.409, 6.545, 16.232], [7.199, 0.082, 15.826], [7.451, 3.742, 15.151], [0.315, 1.999, 15.989], [4.936, 6.052, 12.682], [6.33, 1.553, 15.516], [7.203, 9.673, 14.046], [3.606, 5.005, 15.847], [1.462, 1.634, 11.414], [0.633, 1.028, 13.973], [2.311, 3.816, 16.31], [3.738, 4.85, 14.104], [9.888, 9.393, 14.299], [7.132, 7.026, 16.272], [0.566, 10.406, 17.952], [5.46, 4.625, 16.236], [7.394, 8.043, 18.32], [3.715, 2.951, 11.582], [3.937, 7.99, 18.184], [3.986, 2.772, 18.238]]}, "structure_after_r2SCAN": {"cell_angstrom": [10.5, 10.5, 29.0], "elements": "O O O Si O Si O Si O O O Si Si O Si O Si O O Si O O O Si Si O O O Si Si O Si O Si O Si O Si O Si O O Si O Si O O O O Si O O O O O O O O O O Si O Si O Si O O O O O Si O O O O O Hf O Hf Hf Hf Hf O O O O Hf O O Hf O O Hf O O Hf O O Hf O O O Hf O O O O Hf O Hf Hf O O O Hf O Hf O Hf O Hf O O Hf O O O O O O O O O O Hf Hf O Hf O Hf O O Hf O Ca W Ca Ca Ca O O W O O O O Ca Ca O O O O O O", "tags": "00010110010111000001011011011100011010101001101101001010110000110101000111112111221121212222221222112111212122122211121211122221211211212212211211111111111111111111", "positions_angstrom": [[5.747, 2.725, 7.546], [1.735, 3.892, 5.578], [0.318, 4.396, 7.724], [6.12, 3.276, 9.014], [6.294, 5.914, 7.406], [5.227, 3.337, 11.179], [1.974, 3.76, 9.727], [0.259, 4.372, 6.097], [9.318, 0.576, 5.316], [0.168, 7.122, 14.163], [5.131, 6.697, 5.311], [9.686, 9.737, 10.584], [0.798, 4.788, 9.221], [10.082, 4.503, 10.274], [8.843, 1.992, 5.976], [10.344, 5.91, 5.694], [7.461, 5.685, 8.508], [9.013, 8.357, 5.956], [1.593, 8.544, 7.68], [6.878, 8.159, 10.372], [6.5, 4.325, 5.356], [5.709, 8.918, 9.548], [10.005, 10.283, 12.091], [5.953, 2.95, 5.957], [1.525, 7.978, 9.211], [6.241, 8.067, 11.879], [3.918, 0.04, 8.543], [9.42, 5.182, 12.679], [9.305, 6.378, 13.778], [4.24, 8.953, 8.882], [9.634, 3.344, 5.486], [9.035, 6.769, 6.158], [1.346, 0.962, 8.348], [2.165, 3.043, 11.199], [8.536, 5.76, 15.043], [6.416, 5.857, 5.777], [0.368, 8.742, 10.063], [2.049, 9.017, 6.198], [6.111, 2.227, 10.277], [10.226, 0.905, 8.379], [7.156, 6.656, 9.794], [4.352, 7.884, 7.649], [3.193, 3.701, 6.306], [1.273, 6.365, 9.253], [6.919, 8.148, 13.396], [0.735, 9.336, 5.34], [3.013, 8.355, 9.81], [5.922, 4.087, 12.376], [9.304, 1.963, 7.545], [10.214, 4.083, 11.86], [8.743, 6.346, 7.731], [9.842, 10.011, 7.652], [1.332, 4.067, 12.179], [4.4, 3.028, 5.393], [8.251, 9.014, 10.427], [3.531, 5.275, 6.787], [5.072, 4.296, 9.781], [8.845, 0.551, 15.607], [7.236, 1.981, 5.641], [2.794, 10.474, 6.305], [9.833, 9.723, 6.052], [7.792, 6.409, 5.203], [0.225, 1.267, 12.49], [9.712, 2.57, 12.259], [3.943, 6.858, 6.413], [9.667, 0.695, 9.853], [7.516, 4.09, 8.826], [8.44, 7.619, 13.102], [2.828, 7.73, 5.6], [3.059, 2.506, 7.428], [2.815, 0.906, 7.658], [5.588, 5.4, 19.864], [2.07, 0.119, 20.039], [7.394, 0.046, 17.806], [6.048, 7.119, 14.236], [8.984, 8.468, 16.364], [0.351, 5.506, 23.42], [5.602, 2.674, 20.178], [9.072, 3.898, 18.347], [0.312, 1.209, 19.722], [2.102, 8.17, 22.315], [7.35, 5.507, 23.42], [9.092, 2.634, 20.111], [3.725, 5.185, 18.093], [7.352, 6.759, 21.836], [9.052, 0.121, 19.73], [9.1, 8.17, 22.318], [5.681, 0.16, 19.822], [7.349, 4.035, 22.032], [5.598, 2.919, 22.322], [0.35, 9.285, 22.032], [9.099, 4.359, 23.847], [7.352, 0.254, 23.426], [7.348, 1.508, 21.844], [5.919, 9.133, 16.375], [0.351, 0.253, 23.426], [5.605, 9.607, 23.847], [2.1, 4.356, 23.849], [2.077, 3.894, 18.587], [2.108, 2.628, 20.193], [7.353, 9.288, 22.028], [7.395, 5.264, 18.02], [7.379, 6.515, 19.738], [9.091, 5.379, 19.921], [5.595, 1.551, 23.798], [9.197, 3.468, 16.419], [2.099, 6.799, 23.787], [0.33, 6.473, 19.75], [5.6, 6.802, 23.79], [3.849, 5.506, 23.418], [5.581, 3.971, 18.443], [3.847, 4.033, 22.03], [9.098, 9.605, 23.85], [9.102, 1.549, 23.798], [2.137, 9.217, 18.622], [9.184, 7.908, 20.088], [5.495, 9.175, 18.446], [2.098, 1.546, 23.8], [9.207, 9.073, 18.286], [5.598, 4.361, 23.844], [3.877, 1.298, 19.716], [2.721, 6.522, 16.006], [3.769, 10.41, 18.176], [2.098, 2.916, 22.324], [0.35, 6.758, 21.834], [3.851, 6.759, 21.834], [2.103, 9.604, 23.845], [0.362, 5.125, 18.127], [9.103, 6.8, 23.792], [5.528, 7.917, 20.175], [2.107, 7.912, 20.192], [0.35, 1.506, 21.842], [2.091, 5.369, 20.007], [0.485, 7.821, 18.176], [9.098, 2.918, 22.323], [3.83, 6.545, 19.722], [3.847, 1.507, 21.842], [5.603, 8.17, 22.315], [7.237, 2.729, 18.214], [3.853, 0.254, 23.425], [3.855, 9.286, 22.031], [0.432, 2.572, 18.255], [7.365, 1.337, 19.675], [0.35, 4.033, 22.032], [0.324, 6.498, 16.293], [7.138, 0.006, 15.883], [7.365, 3.674, 15.248], [0.23, 1.935, 16.05], [4.892, 5.987, 12.747], [6.266, 1.472, 15.559], [7.175, 9.602, 14.079], [3.516, 4.957, 15.912], [1.452, 1.588, 11.429], [0.6, 0.982, 14.001], [2.208, 3.772, 16.35], [3.677, 4.811, 14.164], [9.822, 9.347, 14.337], [7.087, 6.96, 16.315], [0.458, 10.354, 18.01], [5.366, 4.56, 16.295], [7.292, 7.983, 18.372], [3.716, 2.851, 11.535], [3.827, 7.925, 18.244], [3.876, 2.707, 18.292]]}, "run_times": ["melt and quench of 2 cells with the learned potential PET-MAD, 64 runs (164 atoms): 2,000 to 4,723 s each on 4 vCPUs (AMD EPYC, Intel Xeon).", "r²SCAN relaxation, 128 runs (164 atoms): 108 to 701 s each on 16 vCPUs (AMD EPYC, Intel Xeon).", "HSE06 single point, 4 runs (164 atoms): 412 to 460 s each on 16 vCPUs (AMD EPYC)."]}